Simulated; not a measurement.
{"formula": "NpCu5Al7", "space_group": "Imm2", "property": "magnetic ground state among collinear orders", "method": {"name": "r²SCAN", "program": "dft", "known_error": "On compounds of Ce, Yb and the actinides in our tests, it told rightly whether a magnet has a net moment or is an antiferromagnet in 29 of 41, and gave moments to 30 of 43 that have no magnetic order."}, "notes": ["The moments are spins alone, and a site's is that within a sphere whose radius is about 0.4 of its atom's shortest bond.", "The values with spin–orbit coupling rest on a further run, with no atom moved and the spins started along c. All the others leave it out. A small change in an actinide's spin doesn't show that the coupling matters little.", "A partly filled 5f shell has several states in r²SCAN, and a calculation can end in one that is up to 0.1 eV per atom above the lowest, with another gap and another ranking of the magnetic orders. In our tests, r²SCAN's volumes for metals with moments on uranium, plutonium or americium ran from 6% too small to 15% too large.", "The moments on neptunium are the spins alone, without the orbital moment, which opposes the spin and is usually as large or larger. The real moments on neptunium, and their order, may be quite different, and in many such metals they vanish.", "The fillings of the 5f orbitals in these states weren't compared, so some of the difference between them may not be a coupling of the spins.", "DFT can miss strong correlation in the 5f bands of neptunium, so the real states at the Fermi level may be quite different.", "r²SCAN can give a metal moments that are too large, or that the real one lacks, and can choose the wrong order."], "caution": "Some of these results are doubtful; see the notes after them.", "structure": {"cell": {"a": 5.035, "b": 8.725, "c": 8.702}, "sites": [["Np", "2a", 0, 0, 0], ["Cu", "2b", 0, 0.5, 0.2716], ["Cu", "8e", 0.2488, 0.2518, 0.7487], ["Al", "2a", 0, 0, 0.351], ["Al", "2a", 0, 0, 0.6539], ["Al", "2b", 0, 0.5, 0.725], ["Al", "4d", 0, 0.2906, 0.4935], ["Al", "4d", 0, 0.3477, 0.0072]], "relaxed_in": "r²SCAN", "starting_structure": "a calculated one from the Alexandria database"}, "values": {"magnetic_order": "antiferromagnetic", "kind_of_order_is_decided_in_this_method": true, "net_moment_μB_per_formula_unit": 0.0, "site_moments_μB": {"Np": [3.64, -3.64]}, "with_spin_orbit": {"sizes_of_spin_moments_μB": {"Np": 3.46}}, "without_it_on_the_same_k_points": {"sizes_of_spin_moments_μB": {"Np": 3.65}}, "list_of_orders": [{"order": "the ground state's order (spins opposed in none of the Np–Np pairs at 5.04 Å and all at 6.66 Å)", "energy_meV_per_magnetic_atom": -20}, {"order": "spins opposed in none of the Np–Np pairs at 5.04 Å and half at 6.66 Å", "energy_meV_per_magnetic_atom": -3.3}, {"order": "parallel spins", "energy_meV_per_magnetic_atom": 0}, {"order": "spins opposed in all of the Np–Np pairs at 5.04 Å and half at 6.66 Å", "energy_meV_per_magnetic_atom": 0.3}]}, "ground_state": {"method": "r²SCAN", "program": "dft", "energy_above_hull_meV_per_atom": 0}, "notes_on_the_results": {"notes": ["By their coarse meshes of k-points, the list's energies can be several meV off.", "Spins are parallel out to 5.04 Å, and opposed in all of the Np–Np pairs at 6.66 Å and in none at 8.70 Å. The spins form alternating (010) layers, 4.4 Å apart.", "This is the lowest state found from four collinear starts. The list's distances and energies, per Np, are from rougher runs with fewer k-points, on the structure relaxed from parallel spins. With the two compared states relaxed and with the full k-points, this state lies 23 meV per Np below parallel spins."]}}